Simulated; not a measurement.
{"series": "Sb in place of the X (X is the site's own atom), at the dangling bond that H123 leaves in a stack of SiO₂ on Si(110), and in stacks of the same bonding, by the channel's share of Ge", "what_changes": "the channel's share of Ge", "about": "These values are gathered from the members' own records, and the series may have further members that aren't given here. A pair of members is compared in the methods that have both. The methods disagree on it if two put it in opposite orders, each by more than any stated margin, and it's otherwise too close to tell if one is within that margin. Signs are counted likewise. A percentage is null where the mean size is within the margin. Agreement between methods doesn't show that they're right.", "quantities": [{"quantity": "the energy that passivation takes up, in eV, with atoms exchanged with their elements and the Fermi level at mid-gap in the material that each member names", "methods_and_checks": [{"for": ["0%: a dangling bond on Si, backed by two O and one Si, with Si"], "about": "Plane-wave PAW DFT, with waves that fade out about a cutoff of 510 eV and end at 561, the one k-point (¼, ¼, ¼) and 0.01 eV of Gaussian smearing. The meta-GGA r²SCAN and the screened hybrid HSE06 each relaxed all the atoms, at a fixed lattice. The learned potential PET-MAD proposed the forms. Each defect is in its lowest held charge, and a group such as OH is whole unless a note says otherwise. A layer's band edges are calculated apart, in the same functional on a k-mesh, and lined up by the potential at its inner atoms. They are the bulk material's, and lack a thin layer's confinement, though a monolayer's are those of the lone sheet. A crystal's have r²SCAN's shift from spin–orbit coupling, which nothing else has, and a glass's lie in the tails of its bands. Against 10 measured activation energies of H₂'s reaction with dangling bonds and of the H's loss, with zero-point terms, HSE06 was 0.35 eV off on average (16% of their size). That missed our marks, but beat predicting no change between like cases. The others' mean misses were: HISS 0.36 eV (17%), r²SCAN 0.39 eV (18%). At the Si and Ge of a channel, its barriers counted from H₂ in the gas were on average 0.33 eV too low (21%), and its energies to free an H atom 0.48 eV too high (18%). Some of the measured barriers count from H₂ dissolved in the oxide, which could move that first error by 0.1 eV (6%) either way. Those are all in Si, SiGe, SiC or SiO₂, and no other material's, passivant's or step's energy was checked. r²SCAN's anharmonic X–H stretches were on average 2.6% from 12 measured ones, some of them on free surfaces. That failed our check, as it did no better between like cases than predicting no change. Against 10 measured levels of dangling bonds at Si and SiC under SiO₂, HSE06 was 0.58 eV off on average (28% of the gap). That failed our check, as it did no better between like cases than predicting no change. On Si its +1/0 levels were on average 0.31 eV too low (28%), and its 0/−1 levels 0.13 eV too high (12%). On SiC those of a C adatom over a second-layer C, which may not be the measured centre, were 2.01 eV too high (62%). Against 46 measured levels of main-group defects in bulk crystals, placed in the middle of such stacks' channels, HSE06 gave a value for 43, and was 0.13 eV off on average (7% of the gap). That missed our marks, but beat predicting no change between like cases. Against 24 measured levels of transition metals placed likewise, HSE06 was 0.18 eV off on average (13% of the gap). That passed our check. Against 9 measured levels in insulators, which are less surely assigned, HSE06 gave a value for 7, and was 0.54 eV off on average (8% of the insulator's calculated gap), mostly too low. That missed our marks, but beat predicting no change between like cases. Against 36 measured valence offsets at insulators, HSE06 was 0.73 eV off on average (36% of their size), mostly too low. That missed our marks, but beat predicting no change between like cases. HSE06's isotropic hyperfine couplings were a median of 22% from 9 measured ones. That missed our marks, but beat predicting no change between like cases. For SiO₂ on Si(110), the HSE06 barrier for holes from Si into amorphous SiO₂, as a mean over its interfaces, is 0.91 eV (20%) under the median of 4 laboratories' measurements. For SiO₂ on Si(110), the HSE06 barrier for electrons from the valence edge of Si into amorphous SiO₂, as a mean over its interfaces, is 0.33 eV (8%) under the median of 2 laboratories' measurements."}, {"for": ["25%: a dangling bond on Si, backed by two O and one Si, with Si₀.₇₅Ge₀.₂₅"], "about": "Plane-wave PAW DFT, with waves that fade out about a cutoff of 510 eV and end at 561, the one k-point (¼, ¼, ¼) and 0.01 eV of Gaussian smearing. The meta-GGA r²SCAN and the screened hybrid HSE06 each relaxed all the atoms, at a fixed lattice. The learned potential PET-MAD proposed the forms. Each defect is in its lowest held charge, and a group such as OH is whole unless a note says otherwise. A layer's band edges are calculated apart, in the same functional on a k-mesh, and lined up by the potential at its inner atoms. They are the bulk material's, and lack a thin layer's confinement, though a monolayer's are those of the lone sheet. A crystal's have r²SCAN's shift from spin–orbit coupling, which nothing else has, and a glass's lie in the tails of its bands. Against 10 measured activation energies of H₂'s reaction with dangling bonds and of the H's loss, with zero-point terms, HSE06 was 0.35 eV off on average (16% of their size). That missed our marks, but beat predicting no change between like cases. The others' mean misses were: HISS 0.36 eV (17%), r²SCAN 0.39 eV (18%). At the Si and Ge of a channel, its barriers counted from H₂ in the gas were on average 0.33 eV too low (21%), and its energies to free an H atom 0.48 eV too high (18%). Some of the measured barriers count from H₂ dissolved in the oxide, which could move that first error by 0.1 eV (6%) either way. Those are all in Si, SiGe, SiC or SiO₂, and no other material's, passivant's or step's energy was checked. r²SCAN's anharmonic X–H stretches were on average 2.6% from 12 measured ones, some of them on free surfaces. That failed our check, as it did no better between like cases than predicting no change. Against 10 measured levels of dangling bonds at Si and SiC under SiO₂, HSE06 was 0.58 eV off on average (28% of the gap). That failed our check, as it did no better between like cases than predicting no change. On Si its +1/0 levels were on average 0.31 eV too low (28%), and its 0/−1 levels 0.13 eV too high (12%). On SiC those of a C adatom over a second-layer C, which may not be the measured centre, were 2.01 eV too high (62%). Against 46 measured levels of main-group defects in bulk crystals, placed in the middle of such stacks' channels, HSE06 gave a value for 43, and was 0.13 eV off on average (7% of the gap). That missed our marks, but beat predicting no change between like cases. Against 24 measured levels of transition metals placed likewise, HSE06 was 0.18 eV off on average (13% of the gap). That passed our check. Against 9 measured levels in insulators, which are less surely assigned, HSE06 gave a value for 7, and was 0.54 eV off on average (8% of the insulator's calculated gap), mostly too low. That missed our marks, but beat predicting no change between like cases. Against 36 measured valence offsets at insulators, HSE06 was 0.73 eV off on average (36% of their size), mostly too low. That missed our marks, but beat predicting no change between like cases. HSE06's isotropic hyperfine couplings were a median of 22% from 9 measured ones. That missed our marks, but beat predicting no change between like cases."}], "members": [{"member": "0%: a dangling bond on Si, backed by two O and one Si, with Si", "note": "At mid-gap HSE06 has the charge +1 when bare, and 0 with the passivant.", "HSE06": 1.2, "HISS": 1.32, "r²SCAN": 1.13}, {"member": "25%: a dangling bond on Si, backed by two O and one Si, with Si₀.₇₅Ge₀.₂₅", "HSE06": 1.16, "HISS": 1.26, "r²SCAN": 1.14}], "agreement": {"margin": 0.05, "all methods": {"on_each_member's_sign": {"agree": 2, "disagree": 0}, "on_each_pair's_order": {"agree": 0, "disagree": 0, "too_close_to_tell": 1}}, "HISS against HSE06": {"on_each_member's_sign": {"agree": 2, "disagree": 0}, "on_each_pair's_order": {"agree": 0, "disagree": 0, "too_close_to_tell": 1}, "mean_difference": 0.11, "mean_absolute_difference_as_percent_of_the_mean_size": 9.3, "mean_absolute_difference_in_changes_between_members_as_percent_of_their_mean_size": null}, "r²SCAN against HSE06": {"on_each_member's_sign": {"agree": 2, "disagree": 0}, "on_each_pair's_order": {"agree": 0, "disagree": 0, "too_close_to_tell": 1}, "mean_difference": -0.045, "mean_absolute_difference_as_percent_of_the_mean_size": 3.8, "mean_absolute_difference_in_changes_between_members_as_percent_of_their_mean_size": null}}}]}